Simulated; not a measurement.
{"series": "Crystals of M(C6H7N2)2(NMe2)2 (C6H7N2 is CN=c1cccc[n-]1; NMe2 is C[N-]C)", "what_changes": "the metal M, or the crystal's form", "about": "These values are gathered from the members' own records, and the series may have further members that aren't given here. A pair of members is compared in the methods that have both. The methods disagree on it if two put it in opposite orders, each by more than any stated margin, and it's otherwise too close to tell if one is within that margin. Signs are counted likewise. A percentage is null where the mean size is within the margin. Agreement between methods doesn't show that they're right.", "quantities": [{"quantity": "the static energy of sublimation, in kJ/mol", "methods_and_checks": ["Plane-wave PAW DFT in VASP 6.6.1, at 520 eV, without spin–orbit coupling. rev-vdW-DF2 relaxed the crystal, with its cell and in its starting symmetry unless a mode at Γ proved clearly unstable, and the free molecule. r²SCAN-D4, r²SCAN+rVV10 and, in all but the dearest crystals, PBE0-D4 are single points on those structures. The compound is taken to stay this crystal and to evaporate whole: melting, other crystal forms, the loss of a ligand and decomposition weren't calculated, so a value doesn't show that it can be sublimed. In a check against measurements, rev-vdW-DF2 met our marks for enthalpies and temperatures, but missed our mark for changes between like compounds. They're mostly halides, carbonyls, cyclopentadienyls and β-diketonates, with no amide or alkoxide. Some vibrations, single points and gases' shapes were redone after its first scores. On 69 measured crystals the enthalpy's mean error was 13% in rev-vdW-DF2, 13% in r²SCAN-D4, 19% in r²SCAN+rVV10 and 11% in PBE0-D4, with biases of +8%, +3%, +17% and +3%. Part of that is the measurements', as two of one compound differ by 13% on average, in the 39 that have several. In rev-vdW-DF2 the change between 92 like pairs was off by 14 kJ/mol (81% of its mean size), with the right sign in 40 of the 53 changes of 10 kJ/mol or more. On 29, the kelvins at which a measured pressure is reached were off by 8%, 12%, 8% and 12%, in that order of methods, and the pressures by a mean 1.0, 1.6, 1.0 and 1.7 powers of ten. For the 16 metal-organics, hypothetical packings included, log10 of the calculated pressure over the measured one averaged +1.2, +1.9, +0.1 and +2.4, and 9 M(acac)3's entropies of sublimation were 12 to 20% too high, which r²SCAN+rVV10's high enthalpies offset. Hypothetical packings were off by 24% in 25 enthalpies and 15% in 6 temperatures, in rev-vdW-DF2. The worst temperature, ZrBr4's, was off by -44%."], "members": [{"member": "Ti(C6H7N2)2(NMe2)2 in Fdd2, COD 2102398", "rev-vdW-DF2": 122.9, "r²SCAN-D4": 115.2, "r²SCAN+rVV10": 131.1, "PBE0-D4": 108.4}, {"member": "Zr(C6H7N2)2(NMe2)2 in Fdd2, hypothetical, packed as its analogue in COD 2102398", "rev-vdW-DF2": 129.1, "r²SCAN-D4": 119.8, "r²SCAN+rVV10": 137.2, "PBE0-D4": 113.7}, {"member": "Hf(C6H7N2)2(NMe2)2 in Fdd2, hypothetical, packed as its analogue in COD 2102398", "rev-vdW-DF2": 129.4, "r²SCAN-D4": 119.2, "r²SCAN+rVV10": 137.3, "PBE0-D4": 113.1}], "agreement": {"margin": 2.0, "all methods": {"on_each_member's_sign": {"agree": 3, "disagree": 0}, "on_each_pair's_order": {"agree": 2, "disagree": 0, "too_close_to_tell": 1}}, "r²SCAN-D4 against rev-vdW-DF2": {"on_each_member's_sign": {"agree": 3, "disagree": 0}, "on_each_pair's_order": {"agree": 2, "disagree": 0, "too_close_to_tell": 1}, "mean_difference": -9.07, "mean_absolute_difference_as_percent_of_the_mean_size": 7.1, "mean_absolute_difference_in_changes_between_members_as_percent_of_their_mean_size": 38.5}, "r²SCAN+rVV10 against rev-vdW-DF2": {"on_each_member's_sign": {"agree": 3, "disagree": 0}, "on_each_pair's_order": {"agree": 2, "disagree": 0, "too_close_to_tell": 1}, "mean_difference": 8.07, "mean_absolute_difference_as_percent_of_the_mean_size": 6.3, "mean_absolute_difference_in_changes_between_members_as_percent_of_their_mean_size": 4.6}, "PBE0-D4 against rev-vdW-DF2": {"on_each_member's_sign": {"agree": 3, "disagree": 0}, "on_each_pair's_order": {"agree": 2, "disagree": 0, "too_close_to_tell": 1}, "mean_difference": -15.4, "mean_absolute_difference_as_percent_of_the_mean_size": 12.1, "mean_absolute_difference_in_changes_between_members_as_percent_of_their_mean_size": 27.7}}}]}